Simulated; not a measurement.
{"step": "cyclo[CH2CH2CH2CHCH]* → cyclo[CH2CH2CHCHCH]* + H*", "face": "IrAl(110)", "about": "Part of a network of reactions for the thermal atomic layer deposition of IrAl on itself. The slab was cut from the crystal at rev-vdW-DF2's lattice (a = 3.006 Å), and is 6.5 Å thick, with its lowest 50% of atoms held and Al and Ir outermost. In rev-vdW-DF2 it had the lowest surface energy, by only 1 to 3%, of 8 endings of 5 low-index faces that aren't polar, each in its smallest cell, at chemical potentials midway between those of the film's equilibria with its two neighbouring solids. In rev-vdW-DF2's tests of this slab with Cl, CO and an adatom, a finer k-mesh than the energies' moved an energy of adsorption by up to 0.04 eV (2.2%), a wider cell (where the site was the same) by 0.02 eV (1.0%), and more held layers by 0.08 eV (4.1%), where the percentages are of those energies' mean size.", "method": "Plane-wave PAW DFT in our DFT code. rev-vdW-DF2 made the structures and vibrations, from starts that learned potentials proposed, and r²SCAN+rVV10, optB88-vdW and RPBE are single points on those structures. optB88-vdW is close kin to rev-vdW-DF2, so their agreement shows little, and RPBE has no dispersion, so it binds large fragments too weakly. A star marks what is adsorbed. Each fragment is alone in its cell on a clean face, where a film that grows is crowded and rough. Energies are electronic, with no zero-point energy unless they say so. The slab is Al32Ir32, with its lowest 32 atoms held, in a cell of 1.02 nm² by 25 Å, with a dipole correction. Its k-mesh is 2×2 shifted for structures and 3×3 for energies, which are extrapolated from a Gaussian smearing of 0.2 eV. Each energy had a search for lower electronic states. rev-vdW-DF2's also tested for a magnet, and the other methods have spin only where it found one. Wavenumbers are with the slab held still, so by the reduced mass the stretch of a bond to one of its atoms is too low, by up to about half where that atom is much the lighter. Reactants and products are each at their lowest found, and apart, from runs that aren't among those timed here. Free molecules and solids were relaxed in rev-vdW-DF2 too, in cells and meshes of their own, and each method has one cutoff for them and the slab. Atoms count as bonded within 1.22 times the sum of their covalent radii plus 0.1 Å, and hollows of different stacking aren't told apart.", "search": "The learned potential PET-MAD began 18 scans and 40 guesses with the bonds half made, and refined the lowest, which it also tried at 24 other places. Another learned potential climbed from 32 copies of the lowest tops. DFT tried 3 of the lowest paths, and a lower one may exist. Moves between sites and conformers are taken to be faster than the step. One calculator jumped between all these structures, which is the likely cause of any warning on its trajectory's energy.", "known_errors": ["Against 15 barriers of small molecules on Ru, Rh, Ir and NiAl, derived from measurements (three are those of functionals that match molecular beams, one of them RPBE), the mean absolute error was 0.41 eV (46% of the mean size) in rev-vdW-DF2, 0.50 (55%) in r²SCAN+rVV10, 0.35 (39%) in optB88-vdW and 0.16 (18%) in RPBE. On average rev-vdW-DF2 put the 7 from the gas 0.56 eV (77%) too low, the 5 splittings on the surface 0.29 eV (31%) too low and the 3 recombinations 0.28 eV (22%) too high. In rev-vdW-DF2, 29 differences between them of over 0.2 eV (0.87 on average) were 58% off, and 86% had the right sign. So rev-vdW-DF2 missed our pass mark (0.2 eV and 25%, with differences under 50% off and 85% right in sign). RPBE met it. Trends between faces are barely tested. No measured case had a halogen, a precursor or a large ligand, or was on Mo or a silicide.", "A random 162 steps were searched again on PET-MAD alone, about three times as hard and from another seed. In rev-vdW-DF2 its top was over 0.1 eV lower (about 14% of a typical barrier) in 24, and that much higher in 11. Only 10 of the lower ones were converged saddles that lead to the products, and those were at most 0.5 eV lower.", "As a test of the program alone, VASP made r²SCAN+rVV10 single points on the same structures for 1099 steps of smaller fragments without spin. Its barriers differed from our DFT code's by a mean 0.004 eV (0.6% of their mean size), and by at most 0.03."], "outcome": "The top is a saddle that was converged on DFT's forces, with a negative curvature along its mode. DFT relaxations from its two sides gave the structures before and after it. Those could stop at 0.05 eV/Å, so either may be a shelf and no true minimum.", "top_above_the_reactants_eV": {"rev-vdW-DF2": 0.81, "r²SCAN+rVV10": 0.79, "optB88-vdW": 0.92, "RPBE": 0.89, "range": "0.13 eV, 15% of their mean size (0.13 eV without RPBE)"}, "top_above_the_free_molecule_eV": {"rev-vdW-DF2": -0.59, "r²SCAN+rVV10": -0.86, "optB88-vdW": -0.4, "RPBE": 0.62, "range": "1.48 eV, 240% of their mean size (0.46 eV without RPBE)", "signs": "differ, but only by RPBE's"}, "reaction_energy_eV": {"rev-vdW-DF2": -0.09, "r²SCAN+rVV10": -0.12, "optB88-vdW": -0.01, "RPBE": 0.01, "range": "0.13 eV, of values near zero (0.11 eV without RPBE)", "signs": "too near zero to tell"}, "rates": {"about": "By transition-state theory, at kT/h over the highest in free energy of the top and the two sides, with no tunnelling, diffusion or count of equivalent paths. Where two fragments meet, a constant is per site, and is to be multiplied by both coverages. The adsorbate's atoms vibrate harmonically on a rigid slab, with imaginary modes and those under 50 cm⁻¹ raised to that, which understates the entropy of what is loosely bound.", "°C": [200, 300, 400], "forward": {"rev-vdW-DF2_zero_point_change_to_the_top_eV": -0.13, "rev-vdW-DF2_prefactor_over_the_top_at_300_°C_per_s": "8.7e+12", "log10_rate_constant_per_s": {"rev-vdW-DF2": [5.6, 7.0, 7.9], "r²SCAN+rVV10": [5.8, 7.2, 8.1], "optB88-vdW": [4.5, 6.0, 7.1], "RPBE": [4.8, 6.3, 7.4], "range": [1.3, 1.2, 1.0], "range_without_RPBE": [1.3, 1.2, 1.0]}}, "backward": {"rev-vdW-DF2_zero_point_change_to_the_top_eV": 0.0, "rev-vdW-DF2_prefactor_over_the_top_at_300_°C_per_s": "4.1e+12", "log10_rate_constant_per_s": {"rev-vdW-DF2": [2.9, 4.6, 5.8], "r²SCAN+rVV10": [2.9, 4.6, 5.8], "optB88-vdW": [2.7, 4.4, 5.6], "RPBE": [3.3, 4.9, 6.1], "range": [0.6, 0.5, 0.5], "range_without_RPBE": [0.2, 0.2, 0.2]}}, "from_the_gas": {"about": "Of an ideal gas that is trapped at every collision, and then either leaves or takes this step, on 15 sites a nm².", "collisions_per_site_and_s_at_10_Pa": [9800.0, 8900.0, 8200.0], "log10_chance_per_collision": {"rev-vdW-DF2": [0.0, -0.1, -0.2], "r²SCAN+rVV10": [0.0, 0.0, 0.0], "optB88-vdW": [-0.3, -0.8, -1.3], "RPBE": [-10.8, -9.7, -8.9], "range": [10.8, 9.7, 8.9], "range_without_RPBE": [0.3, 0.8, 1.3]}}}, "in_rev-vdW-DF2": {"apart": {"cyclo[CH2CH2CH2CHCH]*": "C to 1 Ir (×2)", "cyclo[CH2CH2CHCHCH]*": "C to 1 Ir (×3)", "H*": "H to 1 Ir"}, "along_the_path": {"before": {"eV_against_the_top_on_the_structures_mesh": -0.85, "parting_C11–H12_Å": 1.1, "bonded": "C to 1 Ir (×2)"}, "top": {"eV_against_the_top_on_the_structures_mesh": 0.0, "parting_C11–H12_Å": 1.51, "bonded": "C to 1 Ir (×3); H to 1 Ir"}, "after": {"eV_against_the_top_on_the_structures_mesh": -0.63, "parting_C11–H12_Å": 2.65, "bonded": "C to 1 Ir (×3); H to 2 Ir"}}, "at_the_top": {"bonds_to_the_slab_Å": {"C1–Ir(s)": [2.23], "C3–Ir(s)": [2.22], "C11–Ir(s)": [2.38], "H12–Ir(s)": [1.64]}, "own_bonds_Å": {"C1–C3": 1.44, "C3–C5": 1.53, "C5–C8": 1.55, "C1–C11": 1.51, "C8–C11": 1.55}, "bader_charge_e": -0.19, "bader_charges_e": {"C1": -0.17, "C3": -0.11, "C5": 0.02, "C8": 0.03, "C11": -0.08}, "work_function_eV": {"clean": 5.22, "with_it": 4.19}, "d_band_centre_of_the_bonded_atoms_when_clean_eV": -1.69, "largest_move_of_a_slab_atom_Å": 0.22, "wavenumbers_cm-1": "736i 59 91 124 220 222 336 392 426 559 670 722 792 849 871 889 903 958 983 1018 1075 1082 1143 1175 1217 1250 1251 1300 1337 1428 1447 2065 2865 2930 2959 2973 2979 3043 3071", "structure_Å": "C1 0.00 0.00 1.91; H2 -0.72 0.78 2.17; C3 1.41 0.16 2.15; H4 1.80 1.13 2.48; C5 1.95 -1.10 2.83; H6 2.47 -0.83 3.77; H7 2.71 -1.64 2.24; C8 0.70 -1.96 3.12; H9 0.36 -1.77 4.16; H10 0.89 -3.04 3.04; C11 -0.42 -1.42 2.19; H12 -0.31 -2.70 1.40; H13 -1.42 -1.51 2.62; Ir(s) 1.04 0.30 -0.03; Ir(s) -0.67 -2.09 -0.07"}}, "notes": ["No barrier was sought between the gas and its adsorbed state."], "run_times": ["a search for a fragment's poses with the learned potential PET-MAD (77 atoms): 367 s on 16 vCPUs (Intel Xeon).", "a search for a step's saddles with the learned potential PET-MAD (77 atoms): 916 s on 16 vCPUs (Intel Xeon).", "rev-vdW-DF2 search for a saddle and its ends in our DFT code, with the learned potential PET-MAD choosing the steps (77 atoms): 1,089 s on 16 vCPUs (Intel Xeon).", "rev-vdW-DF2 relaxation of a slab in our DFT code (64 atoms): 18 s on 16 vCPUs (AMD EPYC).", "rev-vdW-DF2 single point on a slab in our DFT code, with a search for lower electronic states, 3 runs (64 to 77 atoms): 13 to 182 s each on 16 vCPUs (AMD EPYC).", "r²SCAN+rVV10 single point on a slab in our DFT code, with a search for lower electronic states, 2 runs (64 to 77 atoms): 79 to 105 s each on 16 vCPUs (AMD EPYC).", "optB88-vdW single point on a slab in our DFT code, with a search for lower electronic states, 2 runs (64 to 77 atoms): 30 to 54 s each on 16 vCPUs (AMD EPYC, Intel Xeon).", "RPBE single point on a slab in our DFT code, with a search for lower electronic states, 2 runs (64 to 77 atoms): 19 to 56 s each on 16 vCPUs (AMD EPYC, Intel Xeon).", "searches for saddles and their ends with a learned potential, and not DFT (77 atoms): 23 s on one shared H100.", "rev-vdW-DF2 force constants of an adsorbate by finite differences in our DFT code, 3 runs (77 atoms): 237 to 1,135 s each on 16 vCPUs (AMD EPYC, Intel Xeon)."]}